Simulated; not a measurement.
{"formula": "KAg2Zn2Cl7", "space_group": "R32", "property": "band gap", "method": {"name": "HSE06, without phonons or spin–orbit coupling, but for the values that name the coupling", "program": "dft"}, "notes": ["Coordinates of k are in the reciprocal axes of the conventional cell."], "structure": {"cell": {"a": 6.887, "c": 30.216}, "sites": [["K", "3a", 0, 0, 0], ["Ag", "6c", 0, 0, 0.2622], ["Zn", "6c", 0, 0, 0.4246], ["Cl", "3b", 0, 0, 0.5], ["Cl", "18f", 0.0117, 0.3674, 0.2653]], "relaxed_in": "r²SCAN+rVV10", "starting_structure": "a calculated one from the Alexandria database"}, "values": {"band_gap_eV": 4.61, "gap_type": "direct", "valence_top_at": "Γ", "conduction_bottom_at": "Γ", "least_direct_gap_eV": 4.61, "band_gap_with_spin_orbit_eV": 4.52}, "ground_state": {"method": "r²SCAN+rVV10", "program": "dft", "energy_above_hull_meV_per_atom": 124, "band_gap_eV": 3.53, "magnetic_order": "none"}, "notes_on_the_results": {"notes": ["The valence bands are as high at the zone-boundary point k = (0, 0, 1.5), to within 0.01 eV.", "The gap with spin–orbit coupling is HSE06's, less the 0.09 eV that the coupling takes from the gap in r²SCAN on this structure."], "on_the_method": {"known_error": "In our tests on ten ionic halides to which it gave 4 to 6 eV, HSE06 was 1.1 to 2.6 eV narrower than the measured band gap."}}, "run_times": {"this_property": ["HSE06 single point with band energies (12 atoms, 16 k-points, bands at 2 k-points): 11 s on 16 vCPUs (AMD EPYC).", "r²SCAN single point, 2 runs (12 atoms): 14 s (25 k-points) and 30 s (108 k-points) on 4 vCPUs (Intel Xeon).", "r²SCAN single point with band energies, 2 runs (12 atoms, 25 k-points): 13 s (bands at 6 k-points) and 39 s (bands at 40 k-points) on 4 vCPUs (Intel Xeon).", "r²SCAN+SOC single point with band energies (12 atoms, 25 k-points, with a search for the band edges over many further k-points): 78 s on 16 vCPUs (Intel Xeon).", "Together these used 30 vCPU-minutes.", "Of these, the runs added for a study of the band edges with spin–orbit coupling (methods run: r²SCAN, r²SCAN+SOC) used 27 vCPU-minutes.", "A calculation may also rest on runs that weren't added for it."]}}